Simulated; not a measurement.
{"property": "adsorption energy", "adsorbate": "SiH4", "adsorbate_name": "silane", "adsorbate_formula": "H4Si", "surface": "bare rutile SnO₂(110)", "series": ["Adsorption of the hydrides of Si, P, S and Cl on bare rutile SnO₂(110), changing the element", "Adsorption of the chlorosilanes on bare rutile SnO₂(110), changing the number of Cl", "Adsorption of the methylsilanes on bare rutile SnO₂(110), changing the number of methyl groups", "Adsorption of the dimethylaminosilanes on bare rutile SnO₂(110), changing the number of amino groups", "Adsorption of the compounds SiX4 on bare rutile SnO₂(110), changing the ligands", "Adsorption of the compounds MH4 on bare rutile SnO₂(110), changing the central atom M", "Adsorption of SiH4 on bare oxides, changing the oxide", "Adsorption of SiH4 on the bare (110) faces of rutile oxides, changing the metal", "Adsorption of SiH4 on rutile SnO₂(110), changing how the surface is ended"], "definition": "The energy of the slab with one adsorbate, less those of the relaxed clean slab and the free adsorbate, so that a negative one means binding. It has no zero-point, thermal or spin–orbit term.", "method": "Plane-wave PAW DFT, with a dipole correction and Gaussian smearing of 0.01 eV, extrapolated to none. r²SCAN+rVV10 relaxed the slabs at a cutoff of 570 eV with the Γ point. rev-vdW-DF2, RPBE-D3, HSE06-D3 and ωB97M-V are self-consistent single points on those structures, at 510 eV (570 for ωB97M-V). D3 is the dftd3 library's, with zero damping for RPBE and Becke–Johnson damping for HSE06. The free adsorbate is in a box, at Γ. The DFT code's cutoffs are the middle of a smooth edge, and its single points have its search for lower electronic states. The slab's runs have no spin, and that with the adsorbate was tested for a magnetic state.", "slab": "The slab was cut from the bulk crystal, with 4 trilayers, of which the lowest 2 are held. Its back is bare and relaxed. Its cell has 96 O and 48 Sn, and one adsorbate on one side, which is 0.78 per nm².", "search": "The learned potential PET-MAD with D3 proposed poses from 80 starts and 48 further moves, and a second search proposed other sites for a product. DFT took a few steps in 13 trials, and went on to relax 4. The search was for the whole molecule, and didn't look for its reactions, whose products may lie much lower. Starts were put in contact, so a barrier may lie between the gas and a structure here.", "known_errors": "Against 25 measured energies of small molecules on bare MgO, TiO₂ and ZnO, r²SCAN+rVV10 passed our check. It missed them by 0.12 eV on average (20% of their mean), always binding too strongly, and changes between like cases by 0.08 eV (23%). The other methods' errors in the energies were 9% in rev-vdW-DF2, 17% in RPBE-D3, 24% in HSE06-D3 and 19% in ωB97M-V. None of those adsorbates had Si, so this case counts as unchecked. In 76 adsorptions of molecules on silicon and, less often, its oxide and nitride, mostly weak ones, the mean differences from our values corrected to CCSD(T) were 8% (0.05 eV) for r²SCAN+rVV10, 10% for rev-vdW-DF2, 12% for ωB97M-V, 15% for RPBE-D3 and 17% for HSE06-D3. In 70 random cases, two searches that were at least as thorough as this one differed by over 0.05 eV in five (by up to 1.2 eV, or about 50%), and in a sixth only one of them found a minimum with the molecule whole. So a lower structure is missed in a few per cent or more. In 25 cases, 1.3 to 2 times the area moved the energy by 0.02 eV on average (1%), and 0.19 at most. In 27 cases on nine crystalline faces, a slab half as thick again moved it by 0.01 eV on average (1%) and 0.08 at most, but on rutile TiO₂(110) the thickness moved it by up to 0.3 eV (12%).", "notes": ["Binding on this face changes with the number of layers. On the bare slab, split water is bound about 0.1 eV (6%) more weakly than with five or six."], "doubts": ["Some of these results are doubtful; see the notes after them."], "adsorption_energy_eV": {"r²SCAN+rVV10": -0.63, "rev-vdW-DF2": -0.51, "RPBE-D3": -0.42, "HSE06-D3": -0.68, "ωB97M-V": -0.65}, "agreement": "The 5 functionals agree on the sign. They span 0.26 eV, or 41% of r²SCAN+rVV10's value.", "lower_product_from_another_start": {"about": "So in r²SCAN+rVV10 the whole adsorbate is at best metastable. The barrier to this wasn't calculated and may be high, and other products may lie lower.", "mesh": "This state may have a partly filled band, so it and the clean slab also had single points with a Γ-centred 3×3 mesh. Those raise its energy in r²SCAN+rVV10 by 0.89 eV (23% of the first value), and give the values here. A rise from filling a band belongs to this coverage, and would be smaller for a more dilute adsorbate.", "binding": "It is split into SiH3 (bonded to the surface's O) and H (bonded to the surface's O). Within the adsorbate 1 Si–H bond opened.", "energy_from_the_same_zero_eV": {"r²SCAN+rVV10": -2.98, "rev-vdW-DF2": -3.31, "RPBE-D3": -2.91, "HSE06-D3": null, "ωB97M-V": null}, "why_null": {"HSE06-D3": "It was run only on the first mesh, which is too coarse for this state.", "ωB97M-V": "This state may have a partly filled band, which a hybrid with full exchange at long range doesn't suit."}, "the_same_on_the_first_mesh_which_is_too_coarse_eV": {"r²SCAN+rVV10": -3.87, "rev-vdW-DF2": -4.2, "RPBE-D3": -3.8, "HSE06-D3": -3.82, "ωB97M-V": null}}, "log10_of_the_desorption_rate_per_s": {"about": "Only an estimate, which takes the binding energy for the barrier. Its prefactor of 1e15 per second is assumed, and could be off by two or three powers of ten. Each 0.1 eV of error in the energy is about another, and r²SCAN+rVV10 mostly binds too strongly, so the true rate is probably higher, and may lie outside the range. A reaction may come first.", "150 °C": {"r²SCAN+rVV10": 7, "range_over_the_functionals": [7, 10]}, "300 °C": {"r²SCAN+rVV10": 9, "range_over_the_functionals": [9, 11]}}, "in_r²SCAN+rVV10": {"geometry": {"about": "A bond here is a distance within 0.4 Å of the sum of two covalent radii, or 0.3 Å with H, and a partial one within about 0.7 Å.", "binding": "Its H is near enough to the surface's Sn for a long or partial bond.", "bonds_to_the_surface": {"adsorbate H (which had bonds to 1 Si) to surface Sn (which had bonds to 5 O)": {"ang": [2.08], "bond_index_ICOBI": [0.18]}}, "height_of_its_lowest_Si_over_the_outermost_O_ang": 1.87, "its_most_changed_bonds_free_and_adsorbed_ang": {"Si–H": [[1.481, 1.529], [1.481, 1.472], [1.481, 1.472], [1.481, 1.481]]}, "largest_move_in_the_slab_but_for_H_ang": {"O": 0.1}, "shortest_distance_to_its_periodic_images_ang": 9.67}, "parts_of_the_energy_eV": {"straining_the_slab": 0.07, "straining_the_adsorbate": 0.09, "joining_the_two_in_those_shapes": -0.79}, "rVV10's_term_within_the_whole_eV": -0.19, "bader_charges_e": {"net_on_the_adsorbate's_atoms": 0.1, "at_its_closest_bonds_before_and_after": {"adsorbate H (which had bonds to 1 Si)": [-0.69, -0.67], "surface Sn (which had bonds to 5 O)": [2.53, 2.52]}}, "dipole_of_the_free_adsorbate_debye": 0.0, "shift_of_the_vacuum_level_on_adsorption_eV": -0.51, "vibrations": {"about": "Harmonic and unscaled. The slab is fixed. Modes against the surface are rough, and those under 100 cm⁻¹ aren't listed.", "free_per_cm": [2243, 2243, 2242, 2233, 977, 977, 908, 907, 907], "adsorbed_per_cm": [2301, 2277, 2236, 2039, 959, 942, 889, 871, 847, 339, 309, 229, 136], "change_of_zero_point_energy_on_adsorption_eV": 0.05}, "structure": {"about": "In Å, from the slab's nearest atom, with z along the outward normal.", "cell_ang": [[11.709, 0.0, 0.0], [4.018, 10.997, 0.0], [0.0, 0.0, 30.0]], "adsorbate": ["Si 0.53 -0.74 3.38", "H 2.00 -0.61 3.41", "H 0.06 -0.11 2.07", "H -0.12 0.15 4.37", "H -0.02 -2.11 3.44"], "nearest_atoms_of_the_slab": ["Sn 0.00 0.00 0.00", "O 1.85 -2.65 1.49", "O -0.62 -1.96 0.14", "O 2.05 -0.09 0.14", "O -2.04 0.10 0.22", "O 0.61 1.95 0.23", "O 4.52 -0.90 1.51", "O -0.71 -4.55 1.51", "O -1.92 2.75 1.51", "Sn 0.60 -3.66 0.32", "Sn 3.23 -1.82 0.32", "Sn -2.64 -1.83 -0.08", "Sn 2.62 1.85 -0.08"]}}, "orbital_levels_from_the_vacuum_eV": {"about": "A thin slab's edges differ from a thick crystal's, and may be those of either face. An empty level within 1.2 eV of the vacuum is left out.", "r²SCAN+rVV10": {"clean_slab_over_the_whole_zone": {"highest_filled": -7.83, "lowest_empty": -6.4}, "free_adsorbate": {"highest_filled": -8.83}, "with_the_adsorbate_on_the_mesh": {"highest_filled": -7.34, "lowest_empty": -5.86, "shares_of_those_on_the_adsorbate": [0.0, 0.01]}}, "HSE06": {"clean_slab_over_the_whole_zone": {"highest_filled": -8.64, "lowest_empty": -6.22}, "free_adsorbate": {"highest_filled": -9.45}, "with_the_adsorbate_on_the_mesh": {"highest_filled": -8.16, "lowest_empty": -5.68, "shares_of_those_on_the_adsorbate": [0.0, 0.01]}}}, "notes_on_the_results": {"doubts": ["In the product from another start the highest filled level lies on the slab, and in HSE06 is 1.8 eV above that of the clean one, when both are counted from the vacuum on the slab's far side. That is close to the clean one's gap on the relaxations' mesh (2.4 eV), given that a transfer of charge also shifts the bands. So electrons have probably gone into the slab's conduction band. That energy may then depend more than usual on the coverage and the functional, and a self-trapped state, which could be lower, wasn't searched for."]}, "runs_below": "They are those on the slab with its adsorbate, and any that ran out of memory. The references' had like inputs, and are left out with their warnings. The first steps were stopped after six on purpose, which the DFT code can call a failure.", "run_times": ["search for poses with the learned potential PET-MAD-S 1.6.0 and D3 (149 atoms): 1,995 s on 16 vCPUs (AMD EPYC).", "r²SCAN+rVV10 first steps from several poses in the DFT code, 4 runs (149 atoms): 217 to 335 s each on 8 vCPUs (AMD EPYC).", "r²SCAN+rVV10 relaxation, 4 runs (149 atoms): 35 to 340 s each on 8 vCPUs (AMD EPYC).", "relaxations with a learned potential, and not DFT (149 atoms): 28 s on one shared H100.", "r²SCAN+rVV10 forces at displaced structures, for vibrations, in the DFT code (149 atoms): 1,082 s on 8 vCPUs (AMD EPYC).", "r²SCAN+rVV10 single point, 3 runs (149 atoms): 170 to 455 s each on 8 vCPUs (AMD EPYC).", "rev-vdW-DF2 and RPBE single points, 2 runs (149 atoms): 60 to 71 s each on 8 vCPUs (AMD EPYC).", "HSE06 single point, 2 runs (149 atoms): 14 to 15 s each on one H200.", "ωB97M-V single point, 2 runs (149 atoms): 25 to 37 s each on one H200.", "r²SCAN+rVV10 single point (149 atoms): 380 s on 16 vCPUs (Intel Xeon).", "rev-vdW-DF2 single point (149 atoms): 114 s on 16 vCPUs (AMD EPYC).", "RPBE single point (149 atoms): 123 s on 16 vCPUs (Intel Xeon)."]}